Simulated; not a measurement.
{"formula": "AgRu(PO4)2", "space_group": "C2/m", "property": "phonon spectrum", "method": {"name": "harmonic phonons by finite displacements in r²SCAN", "program": "The DFT code for the forces and phonopy 4.13 for the interpolation, with our own scripts for the force constants and sums", "known_error": "In our tests on crystals that r²SCAN makes magnetic metals, the highest optical frequency at Γ, without any longitudinal shift, was typically 4% from the measured one and at worst 19% (12 crystals), but it gave a stable ferromagnet (hcp Co) a large imaginary mode in two programs."}, "notes": ["The force constants are from frozen waves at 8 distinct wavevectors, on a superlattice that is at least 9 Å across. The softest waves were calculated again with more k-points.", "Its magnetic state has less symmetry than its space group, as has any distortion that comes with it, which can split modes, and where it makes two kinds of one named point, the softer is listed.", "The electrons are smeared by 0.15 eV, which weakens any anomaly that comes from the Fermi surface.", "The sums over the modes are given whether or not the crystal survives to each temperature, and leave out anharmonicity, thermal expansion, the electrons' part and the spins' part.", "The k-points can move a metal's low modes far: in our tests a denser mesh raised one by half in one metal, and made a large imaginary one real in another.", "The spectrum is that of this magnetic state, and weak moments that the real metal lacks could hide an instability.", "An instability that the Fermi surface causes between the calculated wavevectors could be missed, as could a weak one to a uniform strain.", "The Debye temperature is that of a Debye spectrum with the same mean frequency, and can lie far from the usual one, which rests on the sound waves.", "Wavevectors q are in the reciprocal axes of the conventional cell.", "The remaining notes are on the crystal's structure and ground state.", "Without a U, r²SCAN can turn an insulating oxide or halide with moments into a metal.", "r²SCAN can give a metal moments that are too large, or that the real one lacks, and can choose the wrong order."], "caution": "Some of these results are doubtful; see the notes after them.", "structure": {"cell": {"a": 8.027, "b": 5.21, "c": 7.206, "beta": 93.24}, "sites": [["Ag", "2a", 0, 0, 0], ["Ru", "2c", 0, 0, 0.5], ["P", "4i", 0.3445, 0, 0.2825], ["O", "4i", 0.2331, 0, 0.4507], ["O", "4i", 0.2575, 0, 0.0941], ["O", "8j", 0.0403, 0.2583, 0.6966]], "relaxed_in": "r²SCAN", "starting_structure": "a calculated one, made by putting other elements into a structure from the Materials Project or the Crystallography Open Database and relaxing it with the learned potential PET-OMat"}, "values": {"has_imaginary_modes": false, "highest_frequency_cm-1": 1160, "optical_frequencies_at_gamma_cm-1": [54, 100, 112, 138, 147, 167, 209, 236, 244, 269, 288, 303, 322, 347, 416, 432, 438, 454, 461, 509, 510, 530, 562, 623, 657, 855, 882, 902, 929, 966, 994, 1134, 1140], "frequencies_at_zone_boundary_cm-1": {"q = (1, 0, 0)": [23, 46, 47, 101, 114, 145, 176, 186, 205, 207, 222, 248, 256, 293, 294, 311, 336, 401, 410, 416, 454, 473, 514, 531, 533, 568, 631, 681, 857, 884, 909, 953, 966, 985, 1127, 1154], "q = (1, 0, 1/2)": [44, 86, 88, 103, 104, 137, 147, 178, 183, 221, 224, 268, 275, 282, 285, 304, 356, 378, 419, 428, 441, 472, 519, 531, 536, 564, 630, 687, 854, 888, 913, 957, 963, 990, 1126, 1160], "q = (0, 0, 1/2)": [44, 50, 53, 78, 80, 86, 121, 178, 182, 189, 236, 259, 268, 282, 309, 313, 377, 410, 432, 436, 446, 463, 506, 511, 531, 560, 628, 658, 851, 887, 905, 929, 974, 992, 1141, 1148], "q = (1/2, 1/2, 0)": [48, 69, 86, 113, 135, 147, 172, 186, 209, 234, 248, 255, 270, 284, 288, 306, 330, 397, 398, 430, 440, 468, 491, 534, 539, 577, 630, 662, 870, 878, 913, 944, 968, 983, 1126, 1149], "q = (1/2, 1/2, 1/2)": [53, 76, 83, 110, 126, 166, 175, 182, 227, 236, 240, 253, 265, 275, 288, 298, 343, 378, 419, 420, 451, 464, 493, 538, 539, 575, 637, 657, 874, 878, 915, 942, 962, 992, 1136, 1148]}, "dispersion_cm-1": {"(ζ, 0, 0)": {"ζ = 0": [0, 0, 0, 54, 100, 112, 138, 147, 167, 209, 237, 244, 269, 288, 303, 322, 347, 416, 432, 438, 454, 461, 509, 510, 530, 562, 623, 657, 855, 882, 902, 929, 966, 994, 1134, 1140], "ζ = 1/2*": [40, 48, 57, 89, 108, 122, 140, 162, 182, 224, 227, 244, 273, 281, 296, 307, 378, 397, 416, 428, 444, 468, 502, 526, 528, 567, 646, 657, 856, 897, 906, 916, 967, 999, 1127, 1151], "ζ = 1": [23, 46, 47, 101, 114, 145, 176, 186, 205, 207, 222, 248, 256, 293, 294, 311, 336, 401, 410, 416, 454, 473, 514, 531, 533, 568, 631, 681, 857, 884, 909, 953, 966, 985, 1127, 1154]}, "(0, ζ, 0)": {"ζ = 0": [0, 0, 0, 54, 100, 112, 138, 147, 167, 209, 237, 244, 269, 288, 303, 322, 347, 416, 432, 438, 454, 461, 509, 510, 530, 562, 623, 657, 855, 882, 902, 929, 966, 994, 1134, 1140], "ζ = 1/2*": [51, 72, 95, 109, 129, 147, 184, 191, 205, 227, 249, 255, 260, 271, 291, 306, 366, 374, 399, 429, 441, 459, 504, 523, 541, 574, 640, 657, 869, 887, 912, 925, 958, 1002, 1130, 1145], "ζ = 1": [23, 46, 47, 101, 114, 145, 176, 186, 205, 207, 222, 248, 256, 293, 294, 311, 336, 401, 410, 416, 454, 473, 514, 531, 533, 568, 631, 681, 857, 884, 909, 953, 966, 985, 1127, 1154]}, "(0, 0, ζ)": {"ζ = 0": [0, 0, 0, 54, 100, 112, 138, 147, 167, 209, 237, 244, 269, 288, 303, 322, 347, 416, 432, 438, 454, 461, 509, 510, 530, 562, 623, 657, 855, 882, 902, 929, 966, 994, 1134, 1140], "ζ = 1/4*": [28, 33, 49, 51, 93, 101, 132, 160, 173, 203, 235, 250, 275, 279, 307, 317, 362, 413, 432, 437, 451, 462, 507, 511, 530, 561, 625, 658, 853, 884, 904, 929, 970, 993, 1138, 1144], "ζ = 1/2": [44, 50, 53, 78, 80, 86, 121, 178, 182, 189, 236, 259, 268, 282, 309, 313, 377, 410, 432, 436, 446, 463, 506, 511, 531, 560, 628, 658, 851, 887, 905, 929, 974, 992, 1141, 1148]}}, "density_of_states": {"bin_width_cm-1": 100, "percent_of_modes": [9, 15, 17, 8, 13, 10, 6, 0, 6, 11, 0, 6]}, "mean_frequency_cm-1": 464, "mean_frequency_by_element_cm-1": {"Ag": 100, "Ru": 270, "P": 600, "O": 500}, "debye_temperature_of_the_mean_frequency_K": 890, "widest_gap_cm-1": 164, "branch_groups": [{"branches": 16, "range_cm-1": [0, 322], "kinetic_energy_percent": {"O": 57, "Ag": 18, "Ru": 14, "P": 10}}, {"branches": 6, "range_cm-1": [330, 473], "kinetic_energy_percent": {"O": 84}}, {"branches": 4, "range_cm-1": [491, 577], "kinetic_energy_percent": {"O": 65, "P": 29}}, {"branches": 2, "range_cm-1": [623, 687], "kinetic_energy_percent": {"O": 65, "P": 29}}, {"branches": 5, "range_cm-1": [851, 974], "kinetic_energy_percent": {"O": 74, "P": 25}}, {"branches": 1, "range_cm-1": [983, 1004], "kinetic_energy_percent": {"O": 90}}, {"branches": 2, "range_cm-1": [1124, 1160], "kinetic_energy_percent": {"O": 63, "P": 37}}], "zero_point_energy_meV_per_atom": 86.3, "vibrational_free_energy_meV_per_atom": {"50 K": 86, "100 K": 84, "200 K": 75, "298 K": 60, "600 K": -18, "1000 K": -175}, "vibrational_entropy_J_per_K_mol_atoms": {"50 K": 1.7, "100 K": 5.0, "200 K": 11.9, "298 K": 17.8, "600 K": 31.4, "1000 K": 43.1}, "isochoric_heat_capacity_J_per_K_mol_atoms": {"50 K": 3.0, "100 K": 6.9, "200 K": 13.0, "298 K": 16.7, "600 K": 21.8, "1000 K": 23.7}, "isochoric_specific_heat_at_298_K_J_per_g_K": 0.503, "mean_on_site_force_constant_N_per_m": {"Ag": 106, "Ru": 595, "P": 855, "O": 325}, "rms_displacement_along_one_axis_at_298_K_Å": null, "rms_displacement_along_one_axis_at_0_K_Å": null, "rms_displacement_by_axis_at_298_K_Å": null}, "ground_state": {"method": "r²SCAN", "program": "dft", "energy_above_hull_meV_per_atom": 11, "magnetic_order": "antiferromagnetic"}, "notes_on_the_results": {"notes": ["No mode is imaginary at the wavevectors that were calculated. Between them the interpolation dips to 16i cm⁻¹ in a few modes, which is probably its own error. Calculated directly at q = (1/4, 0, −1/4), where it gave 16i, the lowest mode is 25 cm⁻¹.", "The zone's boundary is listed only where a wave doubles the cell. The softest mode there has 98% of its kinetic energy on O. O moves furthest.", "The displacements are unsettled and may be far off, and the sums at 50 to 200 K are less sure than the rest, since they rest on the longest waves, which the interpolation makes too soft.", "It's calculated as a metal, without LO–TO splitting, so if the real crystal has a gap, the top of each band of modes may be too low.", "The forces are those of its calculated antiferromagnetic order at 0 K.", "The dispersion's lines are in the reciprocal axes of the conventional cell, and run from Γ up to the wave that doubles the primitive cell. A point with * is interpolated, which is least sure for the lowest branches, and can make a real mode imaginary. On a superlattice under 10 Å across, a low mode with * can be off by half or more, as one was in our test of HfVGe. The moments make some equivalent directions unlike. Each line is only one of those, and its indices don't say which. Here the interpolation may well make the lowest modes too soft.", "The remaining notes are on the crystal's structure and ground state.", "The ground state leaves out spin–orbit coupling, which is strong on Ru, and can change or remove the moments, and with them the order and any gap."]}, "run_times": {"this_property": ["r²SCAN single point, 201 runs (spin-polarised): from 56 s (24 atoms, 240 k-points) to 8.2 min (48 atoms, 240 k-points) on 16 vCPUs (AMD EPYC), summing to 11 h.", "r²SCAN single point, 18 runs (192 atoms, 32 k-points, spin-polarised): 7.5 to 12 min each on 32 vCPUs (AMD EPYC), summing to 2.7 h.", "phonopy, phonon spectrum and thermal properties from given force constants (12 atoms): 2 s on 4 vCPUs (AMD EPYC).", "phonopy, phonon density of states from given force constants (12 atoms): 2 s on 4 vCPUs (AMD EPYC).", "phonopy, phonon dispersion from given force constants (12 atoms): 2 s on 4 vCPUs (AMD EPYC).", "Together these used 257 vCPU-hours."]}}